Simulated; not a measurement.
{"formula": "Y2Co5Ni5", "space_group": "Pmmm", "property": "magnetic ground state among collinear orders", "method": {"name": "r²SCAN", "program": "dft", "known_error": "On metals of V to Ni other than oxides and halides in our tests, it told rightly whether a magnet has a net moment or is an antiferromagnet in 82 of 96, made strong magnets' net moments 14% too large on average, and gave moments to 13 of 22 that have no magnetic order. Its competing phases and elements may have used any of our builds. Put on one zero, their energies agreed within 0.13 meV per atom in nine of ten, but about one magnetic run in fifty ended in another state."}, "notes": ["The moments are spins alone, and a site's is that within a sphere whose radius is about 0.4 of its atom's shortest bond.", "A label such as Y1 counts that element's sites, in the structure's order.", "Moments that are too large can reverse the polarisation's sign, as they do in iron.", "r²SCAN puts the magnetic metals Cr, Fe and Co too low in energy beside many of their compounds, so one that has been made can seem unstable, most of all where that element is among its competing phases.", "In our tests r²SCAN made most magnetic metals' net moments too large, a few by over half. A weak moment can be several times too large, and even a large one may not be real."], "caution": "Some of these results are doubtful; see the notes after them.", "values": {"magnetic_order": "ferromagnetic", "kind_of_order_is_decided_in_this_method": true, "net_moment_μB_per_formula_unit": 10.26, "magnetisation_T": 0.73, "site_moments_μB": {"Y1": -0.16, "Y2": -0.18, "Co1": 1.81, "Co2": 1.89, "Ni1": 0.47, "Ni2": 0.6, "Ni3": 0.53}, "spin_polarisation_at_fermi_level_percent": -60, "list_of_orders": [{"order": "parallel spins", "energy_meV_per_magnetic_atom": 0}, {"order": "spins opposed in none of the Co2–Co2 pairs at 2.35 Å, none at 2.41 Å, none of the Co1–Co1 pairs at 3.98 Å and half of the Co2–Co2 pairs at 4.31 Å", "energy_meV_per_magnetic_atom": 14.1}, {"order": "spins opposed in none of the Co2–Co2 pairs at 2.35 Å, none at 2.41 Å, all of the Co1–Co1 pairs at 3.98 Å and half of the Co2–Co2 pairs at 4.31 Å", "energy_meV_per_magnetic_atom": 53}, {"order": "spins opposed in all of the Co2–Co2 pairs at 2.35 Å, none at 2.41 Å, all of the Co1–Co1 pairs at 3.98 Å and half of the Co2–Co2 pairs at 4.31 Å", "energy_meV_per_magnetic_atom": 106}]}, "structure": {"cell": {"a": 3.978, "b": 4.764, "c": 8.621}, "sites": [["Y", "1a", 0, 0, 0], ["Y", "1g", 0, 0.5, 0.5], ["Co", "1d", 0.5, 0, 0.5], ["Co", "4v", 0.5, 0.2468, 0.2503], ["Ni", "1f", 0.5, 0.5, 0], ["Ni", "2q", 0, 0, 0.3278], ["Ni", "2r", 0, 0.5, 0.1738]], "relaxed_in": "r²SCAN", "starting_structure": "a calculated one from the Alexandria database"}, "ground_state": {"method": "r²SCAN", "program": "dft", "energy_above_hull_meV_per_atom": 40}, "notes_on_the_results": {"notes": ["By their coarse meshes of k-points, the list's energies can be several meV off.", "The polarisation is averaged over about 0.1 eV, and is negative since it favours the minority spin.", "This is the lowest state found from 21 collinear starts. The list's distances and energies, per magnetic atom, are from rougher runs with fewer k-points, on the structure relaxed from parallel spins. With the two compared states relaxed and with the full k-points, the best other state lies 14.0 meV per magnetic atom higher. The list leaves out further states, from +55 up. The atoms that count as magnetic here are all of the Co and 4/5 of the Ni."]}}